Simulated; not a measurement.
{"formula": "FeAs2", "space_group": "Pnnm", "property": "Seebeck coefficient against doping and temperature", "of": {"carriers": "holes"}, "method": {"name": "Boltzmann equation at a constant relaxation time, on HSE06's bands with spin–orbit coupling", "program": "The DFT code and BoltzTraP2 26.3.1", "known_error": "In our tests on 16 doped crystals with gaps under 1 eV in r²SCAN, it missed 66 measured coefficients by 20 μV/K in the median, and nine in ten by under 70. Our tests had bands that were fitted to HSE06's levels at fewer k-points."}, "notes": ["Each mass is that of one parabolic band with as many holes and the same conductivity or Seebeck coefficient.", "The values without an axis are for grains of all orientations side by side.", "While one sign of carrier conducts, the coefficient depends on how the relaxation time changes with energy, and not on its length. The second set of values has scattering in proportion to the density of states, which in doped crystals missed measurements by more, nearly always falling short, and sometimes had the wrong sign.", "Doping only moves the Fermi level in the static crystal's bands, which is crude at 10²¹ per cm³. Phonon drag and polarons are left out, and whether the crystal can be so doped or so heated isn't calculated."], "values": {"net_doping_per_cm3": [1e+18, 1e+19, 1e+20, 1e+21], "seebeck_coefficient_microvolt_per_K": {"300 K": [472, 280, 136, 82], "600 K": [640, 445, 270, 147], "900 K": [737, 546, 355, 191]}, "seebeck_coefficient_with_scattering_by_density_of_states_microvolt_per_K": {"300 K": [409, 215, 51, 7], "600 K": [509, 312, 130, 28], "900 K": [590, 396, 205, 61]}, "seebeck_coefficient_by_axis_microvolt_per_K": {"a": {"300 K": [469, 276, 133, 78], "600 K": [633, 437, 262, 137], "900 K": [724, 536, 345, 181]}, "b": {"300 K": [475, 282, 137, 84], "600 K": [643, 447, 271, 149], "900 K": [743, 548, 356, 191]}, "c": {"300 K": [472, 279, 136, 84], "600 K": [644, 449, 274, 153], "900 K": [738, 555, 364, 200]}}, "conductivity_over_relaxation_time_1e18_per_ohm_m_s": {"300 K": [0.056, 0.56, 5.2, 46], "600 K": [0.05, 0.5, 4.8, 42], "900 K": [0.041, 0.41, 4.0, 35]}, "conductivity_over_relaxation_time_by_axis_1e18_per_ohm_m_s": {"a": {"300 K": [0.049, 0.48, 4.4, 38], "600 K": [0.042, 0.41, 4.0, 33], "900 K": [0.033, 0.33, 3.2, 27]}, "b": {"300 K": [0.078, 0.78, 7.4, 66], "600 K": [0.071, 0.71, 6.9, 60], "900 K": [0.059, 0.59, 5.8, 51]}, "c": {"300 K": [0.041, 0.41, 3.8, 35], "600 K": [0.037, 0.37, 3.6, 32], "900 K": [0.032, 0.31, 3.1, 28]}}, "undoped_seebeck_coefficient_microvolt_per_K": {"600 K": 391, "900 K": 245}, "undoped_seebeck_coefficient_with_scattering_by_density_of_states_microvolt_per_K": {"600 K": 770, "900 K": 401}, "undoped_seebeck_coefficient_by_axis_microvolt_per_K": {"a": {"600 K": 290, "900 K": 115}, "b": {"600 K": 1008, "900 K": 744}, "c": {"600 K": -132, "900 K": -114}}, "undoped_conductivity_over_relaxation_time_1e18_per_ohm_m_s": {"600 K": 3.7e-05, "900 K": 0.0049}, "undoped_conductivity_over_relaxation_time_by_axis_1e18_per_ohm_m_s": {"a": {"600 K": 3.2e-05, "900 K": 0.0043}, "b": {"600 K": 3.8e-05, "900 K": 0.005}, "c": {"600 K": 3.9e-05, "900 K": 0.0054}}, "undoped_carriers_of_each_sign_per_cm3": {"600 K": 480000000000000.0, "900 K": 7.5e+16}, "fermi_level_below_the_valence_band_top_eV": {"300 K": [-0.07, -0.01, 0.08, 0.24], "600 K": [-0.22, -0.1, 0.03, 0.2], "900 K": [-0.42, -0.24, -0.06, 0.15]}, "conductivity_mass_in_electron_masses": {"300 K": [0.5, 0.51, 0.54, 0.61], "600 K": [0.57, 0.57, 0.59, 0.68], "900 K": [0.69, 0.69, 0.7, 0.8]}, "seebeck_mass_in_electron_masses": {"300 K": [0.85, 0.86, 1.1, 2.9], "600 K": [1.6, 1.6, 1.9, 3.0], "900 K": [2.3, 2.3, 2.4, 3.0]}, "highest_power_factor_over_relaxation_time_1e10_W_per_m_K2_s": {"300 K": 31, "600 K": 90, "900 K": 130}, "doping_at_that_power_factor_per_cm3": {"300 K": 1e+21, "600 K": 1e+21, "900 K": 1e+21}, "seebeck_coefficient_at_that_power_factor_microvolt_per_K": {"300 K": 82, "600 K": 147, "900 K": 191}, "with_a_coefficient_of_at_least_100_microvolt_per_K": {"highest_power_factor_over_relaxation_time_1e10_W_per_m_K2_s": {"300 K": 24}, "doping_at_that_power_factor_per_cm3": {"300 K": 5e+20}, "seebeck_coefficient_at_that_power_factor_microvolt_per_K": {"300 K": 101}}, "gap_of_these_bands_eV": 1.29}, "structure": {"cell": {"a": 5.25, "b": 5.966, "c": 2.873}, "sites": [["Fe", "2a", 0, 0, 0], ["As", "4g", 0.1787, 0.363, 0]], "relaxed_in": "r²SCAN", "starting_structure": "a measured one from the Crystallography Open Database"}, "ground_state": {"method": "r²SCAN", "program": "dft", "energy_above_hull_meV_per_atom": 0, "magnetic_order": "none"}, "notes_on_the_results": {"notes": ["HSE06's levels were calculated at every k-point. A rough fit to them, from r²SCAN's bands, served only to choose the first of those k-points.", "The bands have a gap of 1.29 eV, against a gap of 0.50 eV in r²SCAN with spin–orbit coupling.", "Within 0.3 eV of their top, the valence bands have maxima at the zone-boundary point k = (0.5, 0.5, 0.5) (one valley, shared by 2 bands), at a point near k = (0, 0.35, 0.23) (4 valleys, 0.13 eV lower), at a point near k = (0.36, 0, 0.14) (4 valleys, 0.15 eV lower), at the zone-boundary point k = (0, 0.5, 0.5) (one valley, 0.22 eV lower) and further off at other points. Here k is in the reciprocal axes of the conventional cell. Valleys with a barrier of under 15 meV between them count as one. Where two bands cross, the interpolation can make the crossing look like a valley.", "The sums count the calculated bands' states within 1.2 eV of the band edges, with BoltzTraP2's limit on the Fermi function's argument (fd._FD_XMAX) set to 60. For the second set, our script finds the mean squared velocity at each energy in bins of 0.005 meV, on up to eight randomly shifted k-meshes.", "BoltzTraP2 interpolated the bands from 563 k-points that symmetry leaves distinct, and misses further points near the edges by about 2 meV. As a check, the sums were repeated with those further points in the interpolation, with other random shifts. That changes the given tables of Seebeck coefficients and conductivities by 1% or less, with a coefficient's size taken as at least 86 μV/K and at most 500.", "The undoped values hang on the gap, and the coefficient above all on the assumption that electrons and holes have the same relaxation time. At 600 and 900 K they hold only for a perfect crystal, since a real one's defects can outnumber so few carriers. At 300 K so few carriers cross the gap that they aren't given.", "The highest power factor is sought among the dopings of 10¹⁷ to 10²¹ per cm³ that give the coefficient the carriers' own sign, and leave the Fermi level within 0.5 eV of the gap. At 300, 600 and 900 K it is still rising at one of those limits. At 300 K its coefficient is under 100 μV/K in size, so the carriers' own conduction of heat would leave a poor thermoelectric.", "The remaining notes are on the crystal's structure and ground state.", "At its size, the gap in r²SCAN is typically 20 to 40% too narrow, by our tests, and can be under half the real one."]}, "run_times": {"this_property": ["r²SCAN+SOC single point with band energies, 7 runs (6 atoms, 216 k-points): from 7 s (bands at 57 k-points) to 12 s (bands at 84 k-points) on 16 vCPUs, summing to 72 s.", "r²SCAN+SOC single point with band energies (6 atoms, 216 k-points, bands at 16 k-points): 32 s on 4 vCPUs (Intel Xeon Platinum 8375C).", "Gaussian-process model of a hybrid's correction to the bands, 5 runs: 2 to 4 s each on 4 vCPUs (AMD EPYC), summing to 15 s.", "HSE06+SOC single point with band energies, 9 runs (6 atoms, 54 k-points, light settings): from 33 s (bands at 15 k-points) to 9.0 min (bands at 170 k-points) on 16 vCPUs, summing to 32 min.", "BoltzTraP2, band interpolation and Boltzmann transport, 2 runs (6 atoms, 9 bands): 23 s (563 irreducible k-points) and 24 s (599 irreducible k-points) on 4 vCPUs (Intel Xeon).", "BoltzTraP2, band interpolation and search for valleys (6 atoms, 9 bands, 563 irreducible k-points): 7 s on 4 vCPUs (Intel Xeon).", "Together these used 8.8 vCPU-hours."]}}